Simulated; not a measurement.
{"property": "XPS core-level shifts at a defect", "host": "Hf₀.₅Zr₀.₅O₂ in hafnia's polar orthorhombic form, with Hf and Zr in alternate (001) planes", "formula": "HfZrO4", "space_group": "Pc", "defect": "Sc on a site of Hf next to an interstitial H", "symbol": "Sc_Hf–H_i(-2)", "charge": -2, "series": ["Core-level shifts of Sc in Hf₀.₅Zr₀.₅O₂ in hafnia's polar orthorhombic form, with Hf and Zr in alternate (001) planes", "Core-level shifts of the host's atoms around a guest on a site of Hf next to an interstitial H in Hf₀.₅Zr₀.₅O₂ in hafnia's polar orthorhombic form, with Hf and Zr in alternate (001) planes"], "method": "Every value is calculated by DFT, and not measured, in the plane-wave PAW program VASP 6.6.1. The cell has 144 sites, on a lattice from r²SCAN in our DFT code, with one mean-value k-point, a cutoff of 410 eV and the PAW files H, Hf_sv_GW, O, Sc_sv and Zr_sv. The start is the lowest state of this charge in an earlier search of many sites, shapes and spins, in r²SCAN and HSE06. Its relaxation is in the meta-GGA r²SCAN, as a closed shell. That state's bonds, charges and core levels are used to choose at most three atoms, within 5.5 Å of the defect. On that structure, r²SCAN, the screened hybrid HSE06 and the GGA PBEsol give each one's binding energy as the difference of two total energies (ΔSCF), without and with a whole core hole. Its electron leaves the cell, the valence electrons relax, and the atoms and the other core electrons are held. The hole has no spin, and there is no spin–orbit coupling. Such an energy holds a constant of the PAW file, so only its shift is given, from a reference in the same supercell. Our own code aligns each cell with the perfect one by its far atoms' core levels, and takes out the potential of a charged defect's images, as Kumagai and Oba's point charges (Phys. Rev. B 89, 195205) in the crystal's calculated static permittivity. Bader charges are from critic2, with the smooth valence density summed in the whole density's basins, so they can differ from all-electron ones. The warm-ups start from neutral atoms' density, which in a charged cell draws a harmless warning from VASP's mixer (BRMIX).", "definitions": "A positive shift is to a higher binding energy. It's that between two peaks of one sample, with one Fermi level, in the limit of few defects. A defect that moves the Fermi level also moves all the peaks together, which isn't counted. A charged defect's own potential is counted, with no screening by free carriers or by a nearby defect of the other sign. The initial-state part is from the Kohn–Sham core level in the ground state, and the screening part is the rest, which is negative where the electrons screen the hole better than at the reference. The final state is the one that an SCF with a closed shell reached, and there are no satellites, widths or intensities. Few atoms lie beside a dilute defect, so a shift doesn't show that its peak could be seen. A small v is a vacancy.", "lab_check": "This method missed its lab check, whose mark was a mean miss of 25%. On 36 shifts of a host's atom with one or two known bonds changed, r²SCAN's mean miss was 0.63 eV, or 56% of the measured shifts' mean size (59% in HSE06 and 52% in PBEsol). Of the 34 that were measured at 0.3 eV or more, it gave 33 the right sign and 1 almost no shift, but it gave the smaller shift of Si–H in silicon the wrong sign. All are lines of O, C, Si, Ge or As, so no metal's line was checked, and none was measured at a lone defect in a bulk crystal. They are of the same bond at a surface, at an interface or in a film, where its strain, screening and charge differ. Our shift was too large in 13 of the 14 where our defect was charged (mostly O–H), and too small in 15 of the 22 where it was neutral. On 6 shifts between two forms of a guest, mostly in heavily doped or implanted samples, r²SCAN's mean miss was 2.55 eV (89%), with every sign right. Most of that miss is from two shifts in SiO₂ between forms of opposite charge, which it made about 2.5 times too large.", "known_error": "In our tests in r²SCAN, a cell about twice as large moved 35 shifts at 16 charged defects by a mean 0.02 eV (1.5% of their mean size) and at most 0.08, and 12 shifts at 6 neutral ones by a mean 0.04 eV (6%) and at most 0.15, at a deep defect in silicon. A cutoff of 600 eV with harder PAW files for the light elements moved 20 shifts by a mean 0.01 eV (0.7%). Like atoms' core levels in the perfect cells differ by up to 0.04 eV, and mostly by under 0.01, so a shift of under 0.1 eV means little. Searching 61 defects again, with three times the random moves, found a lower state at 7 of their 183 stable charges (4%).", "notes": ["H has no core level.", "In our tests on a few gas molecules, this PAW file for Hf, with its frozen core, made Hf 4f shifts from the HfO₂ molecule's line about 0.3 eV (19%) larger than all-electron ΔSCF's in PySCF."], "lines": [{"line": "Sc 2p", "atom": "Sc2", "which": "the defect's own Sc", "neighbours_in_r²SCAN": "7 O at 2.13 to 2.41 Å", "Bader_charge_in_r²SCAN_e": 2.12, "against": "the line of Sc_Hf(-1) in the same crystal", "shift_eV": {"r²SCAN": 0.05, "HSE06": 0.07, "PBEsol": 0.03}, "agreement_between_methods": "The three methods agree that it's within 0.1 eV of zero. They span 0.04 eV.", "parts_in_r²SCAN_eV": {"initial_state": 0.15, "screening": -0.1}, "alignment_and_images_included_in_r²SCAN_eV": -0.1, "reference_sites_in_r²SCAN": [{"neighbours": "7 O at 2.07 to 2.33 Å", "Bader_charge_e": 2.12}]}, {"line": "O 1s", "atom": "O6", "which": "the O whose bonds the defect changes most, or one of several such, which is on or near a site of its own, 2.1 Å from the nearest part of the defect", "neighbours_in_r²SCAN": "2 Zr at 2.10 to 2.40 Å, 1 Sc at 2.14 Å, 1 Hf at 2.22 Å and 3 O at 2.49 to 2.55 Å", "Bader_charge_in_r²SCAN_e": -1.34, "against": "the line of O on the same kind of site in the perfect crystal", "shift_eV": {"r²SCAN": -0.56, "HSE06": -0.55, "PBEsol": -0.49}, "shift_from_the_mean_line_of_all_its_sites_eV": {"r²SCAN": -0.78, "HSE06": -0.79, "PBEsol": -0.72}, "agreement_between_methods": "The three methods agree on the sign. They span 0.07 eV, or 13% of their mean size.", "parts_in_r²SCAN_eV": {"initial_state": -0.4, "screening": -0.16}, "alignment_and_images_included_in_r²SCAN_eV": -0.3, "reference_sites_in_r²SCAN": [{"share": 0.25, "neighbours": "2 Hf at 2.12 to 2.24 Å and 2 Zr at 2.15 to 2.26 Å", "Bader_charge_e": -1.34, "shift_from_the_mean_eV": 0.21}, {"share": 0.25, "neighbours": "2 Hf at 2.13 to 2.25 Å and 2 Zr at 2.13 to 2.26 Å", "Bader_charge_e": -1.34, "shift_from_the_mean_eV": 0.23}, {"is_this_atom's": true, "share": 0.25, "neighbours": "2 Hf at 2.04 to 2.13 Å and 1 Zr at 2.17 Å", "Bader_charge_e": -1.32, "shift_from_the_mean_eV": -0.22}, {"share": 0.25, "neighbours": "2 Zr at 2.04 to 2.16 Å and 1 Hf at 2.13 Å", "Bader_charge_e": -1.32, "shift_from_the_mean_eV": -0.22}]}, {"line": "Hf 4f", "atom": "Hf4", "which": "the Hf whose bonds the defect changes most, or one of several such, which is on or near a site of its own, 2.0 Å from the nearest part of the defect", "neighbours_in_r²SCAN": "1 H at 2.00 Å and 7 O at 2.07 to 2.43 Å", "Bader_charge_in_r²SCAN_e": 2.59, "against": "the line of Hf in the perfect crystal", "shift_eV": {"r²SCAN": -0.43, "HSE06": -0.45, "PBEsol": -0.43}, "agreement_between_methods": "The three methods agree on the sign. They span 0.02 eV, or 5% of their mean size.", "parts_in_r²SCAN_eV": {"initial_state": -0.28, "screening": -0.15}, "alignment_and_images_included_in_r²SCAN_eV": -0.3, "reference_sites_in_r²SCAN": [{"neighbours": "7 O at 2.04 to 2.25 Å", "Bader_charge_e": 2.66}]}], "structure_in_r²SCAN": {"shape": "One H lies between the sites, with 1 Zr at 1.96 Å, 1 Hf at 2.00 Å and 5 O at 2.14 to 2.35 Å. One Sc lies on a 7-fold site of Hf, with 7 O at 2.13 to 2.41 Å and 1 H at 2.59 Å. Those two atoms are 2.59 Å apart. Of the host's other atoms, these have drawn together: Zr–O from 3.23 to 2.40 Å.", "largest_force_eV_per_Å": 0.03, "triplet_above_the_closed_shell_at_this_structure_and_k_point_eV": 4.06, "nearest_and_most_shifted_atoms": {"columns": "atom, x, y and z (Å from the defect's middle), Bader charge (e), and initial-state shift (eV; Hf 4f, O 1s, Sc 2p and Zr 3d) from its own site in the perfect crystal, or for one of the defect's own atoms from its reference", "rows": ["H1 -0.263 1.243 0.244 -0.51 –", "Sc2 0.263 -1.243 -0.244 +2.12 +0.15", "Zr3 -0.085 1.440 2.187 +2.58 -0.56", "Hf4 -2.211 1.391 -0.195 +2.59 -0.28", "O5 1.954 -0.202 -1.017 -1.33 -0.32", "O6 -0.918 0.083 -1.431 -1.34 -0.40", "O7 -1.165 -2.253 1.001 -1.35 -0.43", "O8 -1.220 3.011 1.061 -1.33 -0.45", "O9 0.794 -0.316 1.648 -1.31 -0.46", "O10 1.331 -2.644 -1.539 -1.35 -0.44", "O11 1.514 -2.666 0.999 -1.34 -0.43", "O12 -1.913 0.464 1.640 -1.31 -0.06", "O13 1.563 2.477 0.996 -1.33 -0.17", "O14 -1.384 -2.426 -1.551 -1.31 -0.54", "O15 -1.278 2.749 -1.517 -1.35 -0.11", "Hf16 0.264 3.735 -0.264 +2.65 -0.20", "Zr17 -2.732 3.799 2.269 +2.66 -0.45"]}, "references": {"Sc_Hf(-1)": "One Sc lies on a 7-fold site of Hf, with 7 O at 2.07 to 2.33 Å."}, "primitive_cell_Å": ["0.0000 5.0511 0.0000", "-0.0077 0.0000 5.0781", "5.2654 0.0000 -0.0080"], "supercell_matrix": [[-2, 1, -1], [1, -2, -1], [-1, -2, 1]], "nearest_image_Å": 12.5}, "run_times": ["r²SCAN relaxation in VASP, with core levels and a triplet's single point, 2 runs (144 to 145 atoms): 953 to 1,136 s each on 16 vCPUs (AMD EPYC, Intel Xeon).", "r²SCAN relaxation of the perfect cell in VASP, with core levels (144 atoms): 748 s on 16 vCPUs (AMD EPYC).", "r²SCAN single point in VASP, and its Bader charges in critic2, 3 runs (144 to 145 atoms): 228 to 280 s each on 16 vCPUs (AMD EPYC, Intel Xeon).", "r²SCAN single points without a core hole and with each, in VASP, from a semilocal warm-up, 4 runs (144 to 145 atoms): 438 to 1,089 s each on 16 vCPUs (AMD EPYC).", "HSE06 single point without a core hole, in VASP, from a semilocal warm-up, 3 runs (144 to 145 atoms): 1,276 to 1,552 s each on 16 vCPUs (AMD EPYC).", "HSE06 single point with a core hole, in VASP, from a semilocal warm-up, 9 runs (144 to 145 atoms): 953 to 2,040 s each on 16 vCPUs (AMD EPYC, Intel Xeon).", "PBEsol single points without a core hole and with each, in VASP, from a semilocal warm-up, 4 runs (144 to 145 atoms): 208 to 836 s each on 16 vCPUs (AMD EPYC).", "PBEsol single point without a core hole, in VASP, from a semilocal warm-up (144 atoms): 122 s on 16 vCPUs (AMD EPYC)."]}